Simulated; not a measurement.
{"formula": "SrAuZn", "space_group": "P-6m2", "property": "orbital make-up of the electronic states", "method": {"name": "r²SCAN, with Löwdin's projections of the states", "program": "our DFT code", "known_error": "In our tests on 61 crystals, our DFT code and VASP agreed within 0.05 eV on a centre and 1 point on a share nine times in ten, but another choice of orbitals often changes a share by 10 to 60% of itself, and typically moves a centre by 0.1 eV, or by 0.3 for an early metal's d and 0.7 for a metal's p."}, "notes": ["Our DFT code projects the states on free atoms' orbitals, made orthogonal by Löwdin's method, and our own script averages over energy, so counts and shares are approximate.", "A shell's centre is the mean energy of the middle 80% of its filled states, over all its element's atoms, and its marks are the means around their 10% and 90% points. Its count includes its share of the bonds, so a formally empty shell has one too.", "In our tests against measurement (in arXiv:1505.05245 and arXiv:2007.11150), r²SCAN put the d states of Zn and Cd 1.6 to 3.2 eV too high.", "Energies are from the Fermi level, and states are counted down to −12 eV, or −17 for Zn 3d. A shell may have gaps between its marks, so its centre is a mean and needn't be a level. Weight in a distant band can pull a mark far out, and the centre too.", "Densities of states are of both spins, and are converged to about 5%, except beside narrow peaks and in dips. Those at the Fermi level are averaged over about 0.1 eV, so beside a steep edge they take in its tail.", "The empty d shell of Sr is projected on for the shares, and not for the counts.", "The d shell of Sr is wide enough to take in part of the neighbours' states, so its weight at the Fermi level can be too high.", "These states are calculated without spin–orbit coupling, which would split Au 5d."], "caution": "Some of these results are doubtful; see the notes after them.", "values": {"filled_shells": {"Au 5d": {"electrons_per_atom": 9.8, "centre_eV": -4.78, "lower_mark_eV": -5.7, "upper_mark_eV": -4.3}, "Zn 3d": {"electrons_per_atom": 10.0, "centre_eV": -7.58, "lower_mark_eV": -7.8, "upper_mark_eV": -7.2}}, "states_at_the_fermi_level_per_eV_per_atom": 0.51, "mean_states_per_eV_per_atom_in_ranges_from_the_fermi_level": {"−1.5 to 0 eV": 0.34, "−0.3 to 0 eV": 0.48, "0 to 0.3 eV": 0.59, "0 to 1.5 eV": 0.62}, "shares_at_the_fermi_level_percent": {"Sr 4d": 41, "Au 5d": 3, "the rest": 55}, "states_at_the_fermi_level_per_eV_per_atom_of_its_element": {"Sr 4d": 0.63, "Au 5d": 0.05, "Zn 3d": 0.005}}, "structure": {"cell": {"a": 4.524, "c": 4.25}, "sites": [["Sr", "1a", 0, 0, 0], ["Au", "1d", "1/3", "2/3", 0.5], ["Zn", "1f", "2/3", "1/3", 0.5]], "relaxed_in": "r²SCAN", "starting_structure": "a calculated one from the Alexandria database"}, "ground_state": {"method": "r²SCAN", "program": "our DFT code", "energy_above_hull_meV_per_atom": 0, "magnetic_order": "none"}, "notes_on_the_results": {"notes": ["Within 1.5 eV of the Fermi level the density of states, per eV and atom and averaged over about 0.1 eV, is highest (0.65) at +0.60 eV. Within 1.5 eV of the Fermi level it is lowest (0.20) at −1.15 eV.", "The rest of the states lies in shells that aren't named, such as most elements' outer s, or in no orbital, as between the atoms. At the Fermi level it is so large that the named shells are a poor description. Most metals' empty p shells aren't projected on, so their neighbours' counts and shares take in part of that weight.", "The remaining notes are on the crystal's structure and ground state.", "Learned potentials relaxed some other structures of this formula and put them higher, and DFT didn't calculate them, so one may still be lower."]}, "run_times": {"this_property": ["Our DFT code, r²SCAN single point with density of states, 2 runs (3 atoms, 9×9×9 k-mesh, 4,624-point k-mesh for the density of states): 20 to 23 s each on 4 vCPUs (Intel Xeon).", "Of these, the runs added for the analysis of the shells (methods run: r²SCAN) used 92 vCPU-seconds.", "Of these, the runs added for the analysis of the Fermi level (methods run: r²SCAN) used 80 vCPU-seconds.", "A calculation may also rest on runs that weren't added for it."]}}